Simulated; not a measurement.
{"formula": "Cu3NbS4", "space_group": "P-43m", "property": "large polarons", "method": {"name": "r²SCAN, by Fröhlich's model and Feynman's solution of it, from the band masses, the Born charges and the vibrations at Γ", "program": "dft", "known_error": "In our tests on six simple semiconductors and halides, the electrons' coupling lay within 20% of the value that follows from measurements in five (listed by Devreese, arXiv:cond-mat/0004497) and was half of it in CuCl (whose measured phonon we took from memory), and holes, edges of d or f bands and compounds of Pb, Bi or Po weren't tested."}, "notes": ["Masses are in electron masses, at the polar phonons' energy from each band edge, and α is the Fröhlich coupling. The model leaves out short-range forces, which can trap a carrier whatever its α.", "The remaining notes are on the crystal's structure and ground state.", "r²SCAN puts Cu's and Ag's filled d levels too high, so such a compound's gap is typically 0.6 to 1.1 eV too narrow, and can close."], "structure": {"cell": {"a": 5.485}, "sites": [["Cu", "3c", 0, 0.5, 0.5], ["Nb", "1b", 0.5, 0.5, 0.5], ["S", "4e", 0.2568, 0.2568, 0.2568]], "relaxed_in": "r²SCAN", "starting_structure": "a measured one from the Crystallography Open Database"}, "values": {"electron_frohlich_coupling": 0.143, "electron_polaron_binding_meV": 7.4, "electron_polaron_mass_m_e": 1.3, "hole_frohlich_coupling": 0.123, "hole_polaron_binding_meV": 6.4, "hole_polaron_mass_m_e": 0.95, "mean_longitudinal_polar_phonon_meV": 52}, "ground_state": {"method": "r²SCAN", "program": "dft", "energy_above_hull_meV_per_atom": 0, "magnetic_order": "none"}, "notes_on_the_results": {"notes": ["ε∞ is 6.13 and ε₀ is 6.43, and 1/ε∞ − 1/ε₀, as a mean over directions, is 0.00776. The longitudinal polar modes that screen most lie at about 55 meV.", "Electrons, at X: the conductivity mass is 1.2, and α uses ⟨√m⟩² = 1.3. Summed over the polar modes, α is 0.14, and with a mean phonon of 52 meV the length √(ħ/2mω) is 7.6 Å. The polaron is bound by 7.4 meV, and its mass is 1.3.", "Holes, at R: the conductivity mass is 0.93, and α uses ⟨√m⟩² = 0.94, over 3 bands. Summed over the polar modes, α is 0.12, and with a mean phonon of 52 meV the length √(ħ/2mω) is 8.9 Å. The polaron is bound by 6.4 meV, and its mass is 0.95. By direction and band, the masses run from about 0.61 to 2.8 or more, so one mass stands for them only roughly."]}, "run_times": {"this_property": ["r²SCAN DFPT Γ-point phonons, permittivity and Born charges with their ground state (8 atoms, 5×5×5 k-mesh, 6×6×6 k-mesh for the field's response in a reduced basis): 68 s on 16 vCPUs (AMD EPYC).", "r²SCAN single point with band energies, 2 runs (8 atoms, 54 k-points): 10 s (bands at 49 k-points) and 12 s (bands at 56 k-points) on 4 vCPUs (AMD EPYC).", "Together these used 20 vCPU-minutes."]}}